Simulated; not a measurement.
{"formula": "MnFe3Si8", "space_group": "P4/mmm", "property": "magnetic ground state among collinear orders", "method": {"name": "r²SCAN", "program": "dft", "known_error": "On metals of V to Ni other than oxides and halides in our tests, it told rightly whether a magnet has a net moment or is an antiferromagnet in 82 of 96, made strong magnets' net moments 14% too large on average, and gave moments to 13 of 22 that have no magnetic order. Its competing phases and elements may have used one too. Put on one zero, their energies agreed within 0.13 meV per atom in nine of ten, but about one magnetic run in fifty ended in another state."}, "notes": ["The moments are spins alone, and a site's is that within a sphere whose radius is about 0.4 of its atom's shortest bond.", "A label such as Fe1 counts that element's sites, in the structure's order.", "The polarisation is averaged over about 0.1 eV.", "Moments that are too large can reverse the polarisation's sign, as they do in iron.", "r²SCAN puts the magnetic metals Cr, Fe and Co too low in energy beside many of their compounds, so one that has been made can seem unstable, most of all where that element is among its competing phases.", "In our tests r²SCAN made most magnetic metals' net moments too large, a few by over half. A weak moment can be several times too large, and even a large one may not be real."], "caution": "Some of these results are doubtful; see the notes after them.", "structure": {"cell": {"a": 2.699, "c": 20.408}, "sites": [["Mn", "1a", 0, 0, 0], ["Fe", "1b", 0, 0, 0.5], ["Fe", "2g", 0, 0, 0.2508], ["Si", "2h", 0.5, 0.5, 0.0681], ["Si", "2h", 0.5, 0.5, 0.1831], ["Si", "2h", 0.5, 0.5, 0.318], ["Si", "2h", 0.5, 0.5, 0.4326]], "relaxed_in": "r²SCAN", "starting_structure": "a calculated one from the Materials Project"}, "values": {"magnetic_order": "ferromagnetic", "kind_of_order_is_decided_in_this_method": false, "net_moment_μB_per_formula_unit": 1.2, "magnetisation_T": 0.094, "site_moments_μB": {"Mn": 0.72, "Fe1": 0.19, "Fe2": 0.19}, "spin_polarisation_at_fermi_level_percent": 8, "list_of_orders": [{"order": "parallel spins with the moments on Fe reversed", "energy_meV_per_magnetic_atom": -0.2}, {"order": "parallel spins", "energy_meV_per_magnetic_atom": 0}, {"order": "spins opposed in none of the Mn–Mn pairs at 2.70 Å, none of the Fe1–Fe1 pairs at 2.70 Å and half of the Fe1–Mn pairs at 10.21 Å", "energy_meV_per_magnetic_atom": 6.8}, {"order": "spins opposed in all of the Mn–Mn pairs at 2.70 Å (0.3 μB on Mn and no moment on Fe)", "energy_meV_per_magnetic_atom": 72}]}, "ground_state": {"method": "r²SCAN", "program": "dft", "energy_above_hull_meV_per_atom": 67}, "notes_on_the_results": {"notes": ["By their coarse meshes of k-points, the list's energies can be several meV off.", "The magnetic order is undecided, since the lowest states are too close to rank with confidence. One of them has a net moment of 0.3 μB per formula unit, and the values are for another.", "This is the lowest state found from 22 collinear starts. The list's distances and energies, per Mn, are from rougher runs with fewer k-points, on the structure relaxed from parallel spins. With the full k-points, and relaxed only where that promised a gain, the best other state lies 6.8 meV per Mn higher. The list leaves out further states, from +7.8 up."]}}